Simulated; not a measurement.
{"material": "HfO2 with Y on 12.5% of the cation sites and compensating vacancies on 3.12% of the O sites, with the dopants filling adjacent cation planes in turn, normal to the polar phase's c axis, stress-free", "series": ["HfO2 with 4 Y on cation sites and 2 anion vacancies, in a cell of 32 formula units, stress-free: the dopants' arrangement changes", "HfO2 with 4 X on cation sites and 2 anion vacancies, in a cell of 32 formula units, with the dopants filling adjacent cation planes in turn, normal to the polar phase's c axis, stress-free: the element X changes", "HfO2 with 2n Y on cation sites and n anion vacancies, in a cell of 32 formula units, with the dopants filling adjacent cation planes in turn, normal to the polar phase's c axis, stress-free: the number n changes"], "method": "Plane-wave PAW DFT in our DFT code, with static nuclei, in a neutral periodic cell of 32 formula units, Hf28Y4O62. Structures were searched with the learned potential PET-MAD, which also proposed the steps, and relaxed on r²SCAN+rVV10's forces at the k-point (¼, ¼, ¼). Values in r²SCAN, PBEsol and LDA are each relaxed again in that functional, on its own lattice, and HSE06's are single points on the r²SCAN+rVV10 structures. Energies, gaps and charges are taken on four k-points that include Γ, after a search for lower electronic states, which also tries spin in the main method, and in the others if the gap is narrow. A gap is between the last filled and the first empty level there, a defect's included. The smooth cutoff is centred at 570 eV, or 510 eV in HSE06. The cell's edges are free and its angles held. The polar phase's long axis is a, its polar and spacer layers alternate along b, and its polar axis is c. Space groups are those of the pure oxides. The starting state was tested for a plateau by relaxing its atoms further, towards 0.001 eV/Å, and then its cell if they moved, and any fall of over 0.5 meV per formula unit was kept. The reversed states and any minimum on a route weren't tested so. Coordinations are Hoppe's effective ones, with their weighted bond lengths. The dopants' and vacancies' sites aren't searched again in the reversed state, so it can differ in energy. Uniform reversal is a climbing elastic band on which the rows of anions along c are held in step, as is the ions' net shift along a and b. The atoms are otherwise free. A barrier is its top over the starting state. That top wasn't tested for a second unstable direction, so a lower way may lie beside it. The polarisation is half the charge that a reversal moves along c, by Berry phases. Those phases, and the images' and the reversed state's energies, are at (¼, ¼, ¼). The steepest slope is the field along c at which the band's own path would run downhill throughout. Nothing is relaxed in a field, so it only estimates the intrinsic coercive field. Real films switch by nuclei and moving walls, at lower fields. The free path holds no atoms, and its barrier depends on the cell's size. It was searched with PET-MAD, on which its way between the saddles rests. The other methods have only the saddle that is highest in the main one.", "known_errors": ["The checks against measurements give mean differences, for r²SCAN+rVV10 unless another method is named. Our marks were set beforehand. A value's is in brackets, and changes between compositions or stresses have to be within 50% of their size, with 80% going the right way.", "The polarisation by the tetragonal route, against spontaneous ones inferred from Y-doped HfO2 films: 12% off on 3 values (mark 20%). This met our marks.", "That polarisation, against √3 times the remanent one of (111) HfO2 films with Ce, Y or Zr: 2.1 times as large on 5 values (mark 20%); the changes are 46% off; 2 of 2 go the right way. This missed our marks. A remanent value counts only the part of a film that is polar and switches.", "The steepest slope of a uniform reversal's energy against its polarisation, on the route where it's least, against the coercive fields along c of (111) HfO2 films with Ce, Y or Zr: 7.7 times as large on 5 values (mark 50%). This missed our marks. Films switch by nuclei and moving walls.", "Barriers have no measured values. Other dopants weren't checked, nor the effects of vacancies or strain.", "VASP's r²SCAN+rVV10 differs by 4% on 22 barriers (of 74 meV per formula unit on average).", "In undoped crystals, on 24 barriers (of 106 meV per formula unit on average), the differences from the RPA are 5% for r²SCAN+rVV10, 7% for r²SCAN, 5% for PBEsol, 9% for LDA and 12% for HSE06.", "The free path is searched twice, the second time harder, and the lower sound one is kept. ", "Our DFT code warns that the Berry phases' mesh is coarse, but 2×2×4 k-points changed 15 polarisations by 0.3% at most.", "Another quasi-random arrangement of the dopants changed 48 uniform barriers by 11% on average, and 37 meV per formula unit at most."], "doubts": ["Some of these results are doubtful; see the notes after them."], "starting_state": {"r²SCAN+rVV10": {"a_b_c_A": [5.233, 5.067, 5.097], "volume_per_cation_site_A3": 33.78, "by_element": {"Y": {"coordination": 6.3, "bond_A": 2.26, "bader_charge_e": 2.24}, "Hf": {"coordination": 6.6, "bond_A": 2.129, "bader_charge_e": 2.72}, "O": {"coordination": 3.4, "bond_A": 2.14, "bader_charge_e": -1.38}}, "mean_anion_shifts_from_fluorite_A": {"tetragonal_along_a": 0.31, "polar_along_c": 0.245, "antipolar_along_c": 0.246}}, "gap_eV": {"r²SCAN+rVV10": 3.89, "HSE06": 5.0}}, "uniform_reversal": {"by the tetragonal structure": {"motion": "The threefold oxygens go back through their fluorite sites, and the same layers end polar.", "barrier_meV_per_formula_unit": {"r²SCAN+rVV10": 34.6, "r²SCAN": 36.4, "PBEsol": 32.3, "HSE06": 32.1}, "polarisation_uC_per_cm2": {"r²SCAN+rVV10": 40.5, "r²SCAN": 39.9, "PBEsol": 41.6}, "steepest_slope_as_a_field_there_and_back_MV_per_cm": {"r²SCAN+rVV10": [10.5, 6.5], "r²SCAN": [10.6, 7.6], "PBEsol": [10.2, 6.4]}, "reversed_state's_energy_meV_per_formula_unit": {"r²SCAN+rVV10": 11.3, "r²SCAN": 10.8, "PBEsol": 10.8}, "r²SCAN+rVV10": {"band": "It began as a straight one by the undistorted tetragonal structure, since a band by way of the relaxed tetragonal minimum was higher.", "anions'_mean_travel_against_the_cations_A": 0.449, "effective_charge_of_an_anion_over_that_travel_e": -1.96, "images": {"charge_switched_uC_per_cm2": [0.0, 5.2, 10.8, 17.6, 26.4, 32.7, 40.9, 50.4, 58.6, 64.1, 69.7, 75.5, 81.0], "energy_meV_per_formula_unit": [0.0, 5.3, 17.2, 29.4, 32.7, 28.8, 28.6, 30.3, 28.6, 22.3, 14.8, 11.3], "largest_force_left_eV_per_A": 0.03}}, "top": {"r²SCAN+rVV10": {"a_b_c_A": [5.193, 5.087, 5.097], "volume_per_cation_site_A3": 33.66, "by_element": {"Y": {"coordination": 7.0, "bond_A": 2.281, "bader_charge_e": 2.24}, "Hf": {"coordination": 6.4, "bond_A": 2.129, "bader_charge_e": 2.73}, "O": {"coordination": 3.3, "bond_A": 2.144, "bader_charge_e": -1.38}}, "mean_anion_shifts_from_fluorite_A": {"tetragonal_along_a": 0.243, "polar_along_c": 0.091, "antipolar_along_c": 0.082}}, "gap_eV": {"r²SCAN+rVV10": 4.28, "HSE06": 5.39}}}, "with the layers changing roles": {"motion": "The spacer layers turn polar as the polar ones turn into spacers. Halfway is the Pbcn structure, or the tetragonal one where the antipolar shift vanishes.", "barrier_meV_per_formula_unit": {"r²SCAN+rVV10": 36.6, "r²SCAN": 34.8, "PBEsol": 33.8, "HSE06": 32.4}, "polarisation_uC_per_cm2": {"r²SCAN+rVV10": 43.1, "r²SCAN": 41.6, "PBEsol": 43.2, "LDA": 44.5}, "steepest_slope_as_a_field_there_and_back_MV_per_cm": {"r²SCAN+rVV10": [9.6, 7.6], "r²SCAN": [9.6, 7.4], "PBEsol": [9.1, 6.5], "LDA": [8.8, 5.3]}, "reversed_state's_energy_meV_per_formula_unit": {"r²SCAN+rVV10": 20.6, "r²SCAN": 18.1, "PBEsol": 21.4, "LDA": 26.0}, "antipolar_shift_near_halfway_A": {"r²SCAN+rVV10": 0.05, "r²SCAN": 0.05, "PBEsol": 0.04, "LDA": 0.03}, "r²SCAN+rVV10": {"anions'_mean_travel_against_the_cations_A": 0.486, "effective_charge_of_an_anion_over_that_travel_e": -1.93, "images": {"charge_switched_uC_per_cm2": [0.0, 3.4, 2.3, 2.9, 7.4, 12.4, 18.3, 24.7, 28.4, 46.0, 54.2, 61.5, 70.4, 73.4, 77.3, 81.8, 86.2], "energy_meV_per_formula_unit": [0.0, 7.7, 2.7, 1.7, 9.5, 19.4, 29.0, 34.0, 34.4, 31.0, 34.5, 35.5, 36.6, 36.0, 31.8, 24.6, 20.6], "largest_force_left_eV_per_A": 0.06}}, "top": {"r²SCAN+rVV10": {"a_b_c_A": [5.229, 5.089, 5.101], "volume_per_cation_site_A3": 33.93, "by_element": {"Y": {"coordination": 6.7, "bond_A": 2.278, "bader_charge_e": 2.24}, "Hf": {"coordination": 6.3, "bond_A": 2.121, "bader_charge_e": 2.73}, "O": {"coordination": 3.3, "bond_A": 2.137, "bader_charge_e": -1.38}}, "mean_anion_shifts_from_fluorite_A": {"tetragonal_along_a": 0.28, "polar_along_c": -0.145, "antipolar_along_c": 0.169}}, "gap_eV": {"r²SCAN+rVV10": 4.22, "HSE06": 5.32}}}, "across the cation planes": {"motion": "The threefold oxygens go on through a plane of cations, by the Pbcm structure. That moves charge the opposite way to the other two routes.", "barrier_meV_per_formula_unit": {"r²SCAN+rVV10": 173.5, "r²SCAN": 182.8, "PBEsol": 169.2, "LDA": 168.6, "HSE06": 197.2}, "polarisation_uC_per_cm2": {"r²SCAN+rVV10": 71.6, "r²SCAN": 72.2, "PBEsol": 71.2, "LDA": 71.7}, "steepest_slope_as_a_field_there_and_back_MV_per_cm": {"r²SCAN+rVV10": [20.8, 22.1], "r²SCAN": [21.6, 22.3], "PBEsol": [20.8, 21.1], "LDA": [21.2, 21.9]}, "reversed_state's_energy_meV_per_formula_unit": {"r²SCAN+rVV10": 21.1, "r²SCAN": 20.8, "PBEsol": 18.6, "LDA": 18.5}, "r²SCAN+rVV10": {"anions'_mean_travel_against_the_cations_A": 0.771, "effective_charge_of_an_anion_over_that_travel_e": -2.02, "images": {"charge_switched_uC_per_cm2": [0.0, 6.0, 13.3, 22.3, 32.2, 42.1, 52.4, 59.8, 64.5, 80.5, 93.6, 103.2, 111.7, 119.6, 126.9, 133.0, 138.1, 143.3], "energy_meV_per_formula_unit": [0.0, 6.6, 29.8, 67.8, 110.1, 144.3, 165.4, 172.2, 173.3, 170.8, 164.4, 148.4, 125.4, 99.4, 75.5, 48.2, 27.4, 21.1], "largest_force_left_eV_per_A": 0.06}}, "top": {"r²SCAN+rVV10": {"a_b_c_A": [5.24, 4.992, 5.079], "volume_per_cation_site_A3": 33.22, "by_element": {"Y": {"coordination": 6.0, "bond_A": 2.248, "bader_charge_e": 2.22}, "Hf": {"coordination": 6.3, "bond_A": 2.118, "bader_charge_e": 2.71}, "O": {"coordination": 3.2, "bond_A": 2.121, "bader_charge_e": -1.37}}, "mean_anion_shifts_from_fluorite_A": {"tetragonal_along_a": 0.354, "polar_along_c": 0.584, "antipolar_along_c": 0.585}}, "gap_eV": {"r²SCAN+rVV10": 3.88, "HSE06": 4.97}}}}, "easiest_uniform_route": {"r²SCAN+rVV10": "by the tetragonal structure or with the layers changing roles (within 2 meV)", "r²SCAN": "with the layers changing roles or by the tetragonal structure (within 2 meV)", "PBEsol": "by the tetragonal structure or with the layers changing roles (within 2 meV)", "HSE06": "by the tetragonal structure or with the layers changing roles (within 2 meV)"}, "lowest_free_path_found": {"search": "PET-MAD relaxed 14 paths, towards 3 reversed states. The one that was kept, by its r²SCAN+rVV10 top, began as the route by the tetragonal structure, taken as a moving front. It has 2 high summits in PET-MAD, of which r²SCAN+rVV10 refined 1.", "barrier_meV_per_formula_unit": {"r²SCAN+rVV10": 20.1, "r²SCAN": 21.1, "PBEsol": 18.6, "LDA": 15.4, "HSE06": 18.2}, "r²SCAN+rVV10": {"barrier_eV_per_cell": 0.64, "barrier_over_the_lowest_uniform_one": 0.58, "rows_of_oxygen_at_the_top": {"under a fifth of the way": 4, "on their way": 4, "over four fifths of the way": 0}}, "top": {"r²SCAN+rVV10": {"a_b_c_A": [5.197, 5.082, 5.103], "volume_per_cation_site_A3": 33.69, "by_element": {"Y": {"coordination": 6.8, "bond_A": 2.281, "bader_charge_e": 2.24}, "Hf": {"coordination": 6.5, "bond_A": 2.129, "bader_charge_e": 2.73}, "O": {"coordination": 3.4, "bond_A": 2.144, "bader_charge_e": -1.38}}, "mean_anion_shifts_from_fluorite_A": {"tetragonal_along_a": 0.257, "polar_along_c": 0.133, "antipolar_along_c": 0.125}}, "gap_eV": {"r²SCAN+rVV10": 4.2, "HSE06": 5.3}}}, "changes": {"from": "HfO2 with Y on 12.5% of the cation sites and compensating vacancies on 3.12% of the O sites, stress-free", "the barrier to uniform reversal by the tetragonal structure, in meV per formula unit": {"r²SCAN+rVV10": -4.4, "r²SCAN": -4.9, "PBEsol": -3.6, "HSE06": -4.3, "methods_agree_on_the_sign": "yes among these, but there is no value in LDA", "note": "The other case's record lists a doubt on this."}, "the barrier to uniform reversal with the layers changing roles, in meV per formula unit": {"r²SCAN+rVV10": -12.7, "r²SCAN": -14.0, "PBEsol": -12.4, "HSE06": -13.5, "methods_agree_on_the_sign": "yes"}, "the barrier to uniform reversal across the cation planes, in meV per formula unit": {"r²SCAN+rVV10": -8.2, "r²SCAN": -7.2, "PBEsol": -7.5, "LDA": -8.8, "HSE06": -6.9, "methods_agree_on_the_sign": "yes"}, "the barrier on the lowest free path found, in meV per formula unit": {"r²SCAN+rVV10": -15.6, "r²SCAN": -15.0, "PBEsol": -14.3, "LDA": -15.5, "HSE06": -14.4, "methods_agree_on_the_sign": "yes", "note": "The two paths differ in kind, as only one has its rows in step at its top."}, "the polarisation that reverses by the tetragonal structure, in μC/cm²": {"r²SCAN+rVV10": 3.1, "r²SCAN": 3.2, "PBEsol": 3.7, "methods_agree_on_the_sign": "yes among these, but there is no value in LDA", "note": "The other case's record lists a doubt on this."}, "the polarisation that reverses across the cation planes, in μC/cm²": {"r²SCAN+rVV10": 1.4, "r²SCAN": 1.7, "PBEsol": 1.3, "LDA": 0.8, "methods_agree_on_the_sign": "yes"}}, "r²SCAN+rVV10_structure_at_the_top_by_the_tetragonal_structure": {"cell_A": [[10.386, 0.0, 0.0], [0.0, 10.173, 0.0], [0.0, 0.0, 10.195]], "fractional_positions": {"Y": "0.0045 0.0062 0.0166; 0.4852 0.5052 0.0213; 0.7502 0.2413 0.0119; 0.7488 0.7456 0.0123", "Hf": "0.0121 0.9985 0.5130; 0.0131 0.2443 0.2734; 0.9929 0.2494 0.7656; 0.0097 0.5112 0.9984; 0.0081 0.5005 0.5118; 0.9890 0.7386 0.2546; 0.9948 0.7571 0.7664; 0.2463 0.9987 0.2586; 0.2446 0.9988 0.7550; 0.2608 0.2424 0.0021; 0.2658 0.2383 0.5031; 0.2336 0.5077 0.2562; 0.2474 0.5030 0.7547; 0.2521 0.7541 0.0076; 0.2633 0.7440 0.5111; 0.5013 0.9959 0.0131; 0.5168 0.0004 0.5047; 0.5006 0.2431 0.2549; 0.4911 0.2379 0.7523; 0.5053 0.4935 0.5169; 0.4921 0.7469 0.2553; 0.4990 0.7452 0.7626; 0.7489 0.0067 0.2578; 0.7476 0.9995 0.7661; 0.7668 0.2408 0.5100; 0.7272 0.5170 0.2759; 0.7570 0.5198 0.7452; 0.7615 0.7574 0.5105", "O": "0.1498 0.1351 0.1437; 0.1166 0.1251 0.3905; 0.1523 0.1316 0.6352; 0.1147 0.1479 0.8852; 0.0676 0.3880 0.1518; 0.1591 0.3750 0.3958; 0.0900 0.3885 0.6550; 0.1593 0.3966 0.9059; 0.1298 0.6278 0.1313; 0.1015 0.6261 0.3840; 0.1501 0.6272 0.6320; 0.1102 0.6425 0.8850; 0.1095 0.8721 0.1600; 0.1731 0.8887 0.4107; 0.0955 0.8856 0.6533; 0.1535 0.8883 0.8964; 0.3947 0.1320 0.1312; 0.3669 0.1090 0.3830; 0.3977 0.1107 0.6319; 0.3565 0.1028 0.8881; 0.3411 0.3743 0.1507; 0.4190 0.3507 0.4040; 0.3440 0.3641 0.6428; 0.4105 0.3471 0.8965; 0.3693 0.6366 0.1439; 0.3505 0.6031 0.3915; 0.4021 0.6159 0.6388; 0.3503 0.6177 0.8843; 0.3563 0.8840 0.1397; 0.4182 0.8551 0.4047; 0.3440 0.8568 0.6559; 0.4053 0.8521 0.9035; 0.6341 0.1117 0.1378; 0.6154 0.1381 0.3849; 0.6504 0.1281 0.6332; 0.6038 0.1421 0.8847; 0.6259 0.3707 0.1472; 0.6615 0.3912 0.4171; 0.5944 0.3904 0.6782; 0.6230 0.6253 0.1496; 0.5992 0.6314 0.3905; 0.6517 0.6337 0.6291; 0.6146 0.6073 0.8768; 0.5998 0.8753 0.1512; 0.6687 0.8939 0.4020; 0.5942 0.8792 0.6453; 0.6407 0.8908 0.8927; 0.8854 0.1509 0.1513; 0.8652 0.1082 0.3935; 0.9051 0.1283 0.6331; 0.8604 0.1193 0.8768; 0.9052 0.3655 0.3929; 0.8445 0.3689 0.6499; 0.8901 0.3724 0.9104; 0.8790 0.5941 0.1373; 0.8503 0.6239 0.3833; 0.8992 0.6260 0.6283; 0.8700 0.6184 0.8739; 0.8568 0.8712 0.1615; 0.9252 0.8519 0.4112; 0.8462 0.8745 0.6475; 0.8940 0.8685 0.8915"}}, "notes_on_the_results": {"doubts": ["Of two searches for the stress-free polar phase, before any neutral vacancy was added, the less distorted cell was kept, which lay 11% of the way to another phase or variant. The other, at 40%, was 10 meV per formula unit lower in r²SCAN+rVV10.", "In LDA, the reversed state of the route by the tetragonal structure distorted past our own limits for counting it as that phase, or changed its variant. It ended 0.25 Å rms from the pure polar phase, with 4 atoms over 0.7 Å from its sites, and 33% of the way to the tetragonal phase.", "On the route across the cation planes, in r²SCAN+rVV10, r²SCAN, PBEsol and LDA, an atom ends on another site than its own, as when it fills a vacancy. That hop is part of the route's energies and of the charge that it moves."]}, "run_times": ["tighter r²SCAN+rVV10 relaxations of the phases in our DFT code, 4 runs (94 atoms): 72 to 107 s each on 8 vCPUs (AMD EPYC 9755).", "one route's r²SCAN+rVV10 relaxations and elastic bands in our DFT code, with starts and steps from PET-MAD, 3 runs (94 atoms): 1,771 to 3,874 s each on 4 vCPUs (AMD EPYC).", "one route's r²SCAN+rVV10 relaxations and elastic bands in our DFT code, with starts and steps from PET-MAD (94 atoms): 364 s on 16 vCPUs (AMD EPYC).", "a search for paths with PET-MAD, and its r²SCAN+rVV10 saddles in our DFT code, 2 runs (94 atoms): 837 to 1,735 s each on 16 vCPUs (AMD EPYC, AMD EPYC 9755).", "r²SCAN+rVV10 single points in our DFT code, with a search for lower electronic states and Bader charges (94 atoms): 817 s on 16 vCPUs (AMD EPYC).", "the phases, bands and saddle relaxed again in r²SCAN, in our DFT code, with steps from PET-MAD (94 atoms): 2,917 s on 8 vCPUs (AMD EPYC 9755).", "tighter r²SCAN relaxations of the phases in our DFT code (94 atoms): 318 s on 8 vCPUs (AMD EPYC 9755).", "r²SCAN single points in our DFT code, with a search for lower electronic states (94 atoms): 807 s on 8 vCPUs (AMD EPYC 9755).", "the phases, bands and saddle relaxed again in PBEsol, in our DFT code, with steps from PET-MAD (94 atoms): 1,728 s on 8 vCPUs (AMD EPYC 9755).", "tighter PBEsol relaxations of the phases in our DFT code (94 atoms): 174 s on 8 vCPUs (AMD EPYC 9755).", "PBEsol single points in our DFT code, with a search for lower electronic states (94 atoms): 199 s on 8 vCPUs (AMD EPYC 9755).", "the phases, bands and saddle relaxed again in LDA, in our DFT code, with steps from PET-MAD (94 atoms): 2,110 s on 8 vCPUs (AMD EPYC 9755).", "tighter LDA relaxations of the phases in our DFT code (94 atoms): 191 s on 8 vCPUs (AMD EPYC 9755).", "LDA single points in our DFT code, with a search for lower electronic states (94 atoms): 204 s on 8 vCPUs (AMD EPYC 9755).", "HSE06 single points in our DFT code, with a search for lower electronic states (94 atoms): 71 s on one H100.", "r²SCAN+rVV10 single points in our DFT code, with a search for lower electronic states and Berry phases (94 atoms): 1,051 s on 16 vCPUs (AMD EPYC).", "r²SCAN single points in our DFT code, with a search for lower electronic states and Berry phases (94 atoms): 3,391 s on 8 vCPUs (AMD EPYC 9755).", "PBEsol single points in our DFT code, with a search for lower electronic states and Berry phases (94 atoms): 1,145 s on 8 vCPUs (AMD EPYC 9755).", "LDA single points in our DFT code, with a search for lower electronic states and Berry phases (94 atoms): 533 s on 8 vCPUs (AMD EPYC 9755)."]}